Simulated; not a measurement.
{"step": "Rh(MeCp)(chd)* + O* → Rh(cyclo[C(CH2)CHCHCHCH])(chd)* + OH*", "abbreviations": {"MeCp": "methylcyclopentadienyl, C6H7", "chd": "1,3-cyclohexadiene, C6H8"}, "face": "Rh(100)", "about": "Part of a network of reactions for the thermal atomic layer deposition of Rh on itself. The slab was cut from the crystal at rev-vdW-DF2's lattice (a = 3.811 Å), and is 7.6 Å thick, with its lowest 60% of atoms held. In rev-vdW-DF2 its surface energy is 14% above that of the lowest face that was tried, (111). In rev-vdW-DF2's tests of this slab with Cl, CO and an adatom, a finer k-mesh than the energies' moved an energy of adsorption by up to 0.01 eV (0.6%), a wider cell (where the site was the same) by 0.007 eV (0.4%), and more held layers by 0.02 eV (1.1%), where the percentages are of those energies' mean size.", "method": "Plane-wave PAW DFT in our DFT code. rev-vdW-DF2 made the structures and vibrations, from starts that learned potentials proposed, and r²SCAN+rVV10, optB88-vdW and RPBE are single points on those structures. optB88-vdW is close kin to rev-vdW-DF2, so their agreement shows little, and RPBE has no dispersion, so it binds large fragments too weakly. A star marks what is adsorbed. Each fragment is alone in its cell on a clean face, where a film that grows is crowded and rough. Energies are electronic, with no zero-point energy unless they say so. The slab is Rh125, with its lowest 75 atoms held, in a cell of 1.82 nm² by 27.5 Å, with a dipole correction. Its k-mesh is 2×2 shifted for structures and 3×3 shifted for energies, which are extrapolated from a Gaussian smearing of 0.2 eV. Each energy had a search for lower electronic states. rev-vdW-DF2's also tested for a magnet, and the other methods have spin only where it found one. Wavenumbers are with the slab held still, so by the reduced mass the stretch of a bond to one of its atoms is too low, by up to about half where that atom is much the lighter. Reactants and products are each at their lowest found, and apart, from runs that aren't among those timed here. For a metal complex that any cycle doses, a whole silane, H2, O2, O3 and N2O, that is only among the forms in which it lands from the gas. Atoms count as bonded within 1.22 times the sum of their covalent radii plus 0.1 Å, and hollows of different stacking aren't told apart.", "search": "The learned potential PET-MAD began 18 scans and 40 guesses with the bonds half made, and refined the lowest, which it also tried at 24 other places. Another learned potential climbed from 32 copies of the lowest tops. DFT tried 2 of the lowest paths, and a lower one may exist. Moves between sites and conformers are taken to be faster than the step. One calculator jumped between all these structures, which is the likely cause of any warning on its trajectory's energy.", "known_errors": ["Against 15 barriers of small molecules on Ru, Rh, Ir and NiAl, derived from measurements (three are those of functionals that match molecular beams, one of them RPBE), the mean absolute error was 0.41 eV (46% of the mean size) in rev-vdW-DF2, 0.50 (55%) in r²SCAN+rVV10, 0.35 (39%) in optB88-vdW and 0.16 (18%) in RPBE. On average rev-vdW-DF2 put the 7 from the gas 0.56 eV (77%) too low, the 5 splittings on the surface 0.29 eV (31%) too low and the 3 recombinations 0.28 eV (22%) too high. In rev-vdW-DF2, 29 differences between them of over 0.2 eV (0.87 on average) were 58% off, and 86% had the right sign. So rev-vdW-DF2 missed our pass mark (0.2 eV and 25%, with differences under 50% off and 85% right in sign). RPBE met it. Trends between faces are barely tested. No measured case had a halogen, a precursor or a large ligand, or was on Mo or a silicide.", "In all 26 whole reactions that were checked against tabulated enthalpies (of metal halides, carbonyls and RuO₄), all four methods put the way from the gaseous precursor to the film too far uphill, by a mean 1.6 to 1.9 eV a molecule (47% to 57% of the mean size). Their spread doesn't show this error, and how it's shared among the steps is unknown.", "A random 162 steps were searched again on PET-MAD alone, about three times as hard and from another seed. In rev-vdW-DF2 its top was over 0.1 eV lower (about 14% of a typical barrier) in 24, and that much higher in 11. Only 10 of the lower ones were converged saddles that lead to the products, and those were at most 0.5 eV lower.", "As a test of the program alone, VASP made r²SCAN+rVV10 single points on the same structures for 1099 steps of smaller fragments without spin. Its barriers differed from our DFT code's by a mean 0.004 eV (0.6% of their mean size), and by at most 0.03."], "outcome": "The top is a saddle that was converged on DFT's forces, with a negative curvature along its mode. DFT relaxations from its two sides gave the structures before and after it. Those could stop at 0.05 eV/Å, so either may be a shelf and no true minimum.", "top_above_the_reactants_eV": {"rev-vdW-DF2": 0.73, "r²SCAN+rVV10": 0.78, "optB88-vdW": 0.8, "RPBE": 0.79, "range": "0.07 eV, 9% of their mean size (0.07 eV without RPBE)"}, "reaction_energy_eV": {"rev-vdW-DF2": -3.16, "r²SCAN+rVV10": -3.45, "optB88-vdW": -3.11, "RPBE": -2.04, "range": "1.41 eV, 48% of their mean size (0.34 eV without RPBE)", "signs": "agree"}, "rates": {"about": "By transition-state theory, at kT/h over the highest in free energy of the top and the two sides, with no tunnelling, diffusion or count of equivalent paths. Where two fragments meet, a constant is per site, and is to be multiplied by both coverages. The adsorbate's atoms vibrate harmonically on a rigid slab, with imaginary modes and those under 50 cm⁻¹ raised to that, which understates the entropy of what is loosely bound.", "°C": [200, 300, 400], "forward": {"rev-vdW-DF2_zero_point_change_to_the_top_eV": -0.11, "rev-vdW-DF2_prefactor_over_the_top_at_300_°C_per_s": "8.4e+11", "log10_rate_constant_per_s": {"rev-vdW-DF2": [5.4, 6.5, 7.3], "r²SCAN+rVV10": [4.8, 6.1, 6.9], "optB88-vdW": [4.6, 5.9, 6.8], "RPBE": [4.7, 5.9, 6.8], "range": [0.8, 0.6, 0.5], "range_without_RPBE": [0.8, 0.6, 0.5]}}, "backward": {"rev-vdW-DF2_zero_point_change_to_the_top_eV": -0.1, "rev-vdW-DF2_prefactor_over_the_top_at_300_°C_per_s": "5.1e+13", "log10_rate_constant_per_s": {"rev-vdW-DF2": [-26.8, -19.7, -14.6], "r²SCAN+rVV10": [-30.4, -22.6, -17.2], "optB88-vdW": [-27.0, -19.8, -14.8], "RPBE": [-15.5, -10.3, -6.7], "range": [14.9, 12.3, 10.5], "range_without_RPBE": [3.6, 2.9, 2.6]}}}, "in_rev-vdW-DF2": {"apart": {"Rh(MeCp)(chd)*": "C to 1 Rh (×5)", "O*": "O to 4 Rh", "Rh(cyclo[C(CH2)CHCHCHCH])(chd)*": "Rh to 4 Rh; C to 1 Rh (×7)", "OH*": "O to 2 Rh"}, "along_the_path": {"before": {"eV_against_the_top_on_the_structures_mesh": -0.67, "parting_C2–H3_Å": 1.11, "forming_H3–O29_Å": 3.56, "bonded": "C to 1 Rh (×5); O to 2 Rh"}, "top": {"eV_against_the_top_on_the_structures_mesh": 0.0, "parting_C2–H3_Å": 1.4, "forming_H3–O29_Å": 1.42, "bonded": "C to 1 Rh (×6); H to 1 Rh; O to 2 Rh"}, "after": {"eV_against_the_top_on_the_structures_mesh": -0.98, "parting_C2–H3_Å": 2.4, "forming_H3–O29_Å": 0.98, "bonded": "C to 1 Rh (×6); O to 2 Rh"}}, "at_the_top": {"bonds_to_the_slab_Å": {"C2–Rh(s)": [2.26], "H3–Rh(s)": [1.99], "C6–Rh(s)": [2.18], "C7–Rh(s)": [2.15], "C9–Rh(s)": [2.28], "C11–Rh(s)": [2.26], "C13–Rh(s)": [2.27], "O29–Rh(s)": [1.95, 1.97]}, "own_bonds_Å": {"C2–H3": 1.4, "Rh1–C6": 2.47, "C2–C6": 1.46, "Rh1–C7": 2.49, "C6–C7": 1.49, "Rh1–C9": 2.27, "C7–C9": 1.48, "Rh1–C11": 2.25, "C9–C11": 1.47, "Rh1–C13": 2.29, "C6–C13": 1.48, "C11–C13": 1.47, "Rh1–C15": 2.1, "Rh1–C17": 2.1, "C15–C17": 1.44, "Rh1–C19": 2.15, "C17–C19": 1.43, "C19–C21": 1.51, "C21–C24": 1.54, "Rh1–C27": 2.14, "C15–C27": 1.43, "C24–C27": 1.51}, "bader_charge_e": -0.52, "bader_charges_e": {"Rh1": 0.46, "C2": -0.16, "C6": -0.09, "C7": -0.12, "C9": -0.17, "C11": -0.16, "C13": -0.19, "C15": -0.09, "C17": -0.08, "C19": -0.06, "C21": 0.06, "C24": 0.06, "C27": -0.06, "O29": -0.83}, "work_function_eV": {"clean": 5.37, "with_it": 3.98}, "d_band_centre_of_the_bonded_atoms_when_clean_eV": -1.69, "largest_move_of_a_slab_atom_Å": 0.19, "wavenumbers_cm-1": "1365i 29 39 46 71 81 93 106 122 138 165 241 252 296 310 330 341 368 372 381 402 441 481 510 519 537 557 588 598 618 685 728 748 771 775 809 813 823 829 842 849 869 888 909 919 925 949 979 988 996 1000 1050 1103 1106 1129 1142 1166 1192 1221 1232 1253 1264 1277 1303 1307 1324 1354 1392 1405 1407 1414 1445 1448 2905 2916 2963 2964 2981 3015 3040 3043 3044 3046 3079 3091 3091 3100", "structure_Å": "Rh1 0.00 0.00 4.13; C2 1.82 2.18 2.41; H3 2.80 2.69 1.55; H4 1.37 3.11 2.78; H5 2.66 1.84 3.04; C6 0.86 1.13 2.11; C7 -0.62 1.29 2.09; H8 -1.08 2.16 2.58; C9 -1.20 -0.06 2.21; H10 -2.25 -0.26 2.44; C11 -0.13 -1.06 2.15; H12 -0.22 -2.12 2.37; C13 1.15 -0.33 2.18; H14 2.11 -0.74 2.50; C15 0.79 0.35 6.04; H16 1.51 1.16 6.20; C17 -0.62 0.60 6.05; H18 -1.02 1.60 6.20; C19 -1.43 -0.50 5.65; H20 -2.48 -0.29 5.42; C21 -1.12 -1.92 6.09; H22 -1.63 -2.62 5.42; H23 -1.56 -2.08 7.09; C24 0.40 -2.18 6.10; H25 0.64 -3.03 5.44; H26 0.75 -2.47 7.10; C27 1.17 -0.96 5.64; H28 2.22 -1.13 5.40; O29 4.14 3.14 1.43; Rh(s) 1.64 1.82 0.19; Rh(s) -1.05 1.81 0.05; Rh(s) -1.08 -0.93 0.11; Rh(s) 1.69 -0.91 0.06; Rh(s) 4.41 1.74 0.07; Rh(s) 4.34 4.55 0.10"}}, "notes": ["Rh(MeCp)(chd)* is taken as it lands from the gas, with no full bond from its Rh to the slab. A form with one may be much lower, and may be the one in which it lands on another face.", "Whatever has over nine atoms other than H is in a wider cell than the rest. Each energy is taken against its own cell's clean slab."], "doubts": ["Some of these results are doubtful; see the notes after them."], "notes_on_the_results": {"doubts": ["Rh(cyclo[C(CH2)CHCHCHCH])(chd)* has a ring that lies on the slab, and holds its Rh by only one carbon, so it's well on the way to splitting."]}, "run_times": ["a search for a fragment's poses with the learned potential PET-MAD (153 atoms): 1,445 s on 16 vCPUs (Intel Xeon).", "a search for a step's saddles with the learned potential PET-MAD (154 atoms): 3,090 s on 16 vCPUs (AMD EPYC).", "rev-vdW-DF2 search for a saddle and its ends in our DFT code, with the learned potential PET-MAD choosing the steps (154 atoms): 5,018 s on 16 vCPUs (Intel Xeon).", "rev-vdW-DF2 relaxation of a slab in our DFT code (125 atoms): 209 s on 16 vCPUs (Intel Xeon).", "a run of our DFT code that needed more memory, 2 runs (125 to 154 atoms): 452 to 1,071 s each on 16 vCPUs (Intel Xeon).", "rev-vdW-DF2 single point on a slab in our DFT code, with a search for lower electronic states, 2 runs (125 to 154 atoms): 944 to 957 s each on 32 vCPUs (Intel Xeon).", "r²SCAN+rVV10 single point on a slab in our DFT code, with a search for lower electronic states, 2 runs (125 to 154 atoms): 551 to 694 s each on 16 vCPUs (Intel Xeon).", "optB88-vdW single point on a slab in our DFT code, with a search for lower electronic states, 2 runs (125 to 154 atoms): 224 to 416 s each on 16 vCPUs (AMD EPYC, Intel Xeon).", "RPBE single point on a slab in our DFT code, with a search for lower electronic states, 2 runs (125 to 154 atoms): 101 to 511 s each on 16 vCPUs (AMD EPYC, Intel Xeon).", "rev-vdW-DF2 single point on a slab in our DFT code, with a search for lower electronic states (125 atoms): 273 s on 16 vCPUs (Intel Xeon).", "searches for saddles and their ends with a learned potential, and not DFT (154 atoms): 29 s on one shared H100.", "rev-vdW-DF2 force constants of an adsorbate by finite differences in our DFT code, 5 runs (154 atoms): 1,670 to 3,217 s each on 16 vCPUs (AMD EPYC, Intel Xeon)."]}